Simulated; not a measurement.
{"formula": "Rb2KNpO4", "space_group": "C2/m", "property": "relaxed structure and formation energy", "method": {"name": "r²SCAN", "program": "dft", "known_error": "On compounds of Pa to Cm in our tests, with or without rVV10, it missed over 50 measured formation enthalpies by 0.07 to 0.08 eV per atom and 147 volumes by 2.2% on average."}, "notes": ["A learned potential took the relaxation's first steps, and DFT finished it. No distortion of lower symmetry was looked for, except any that an order of spins or orbitals brings, so the crystal may be unstable against one.", "The values with spin–orbit coupling rest on a further run, with no atom moved and the spins started along c. All the others leave it out. With Pa to Cm we haven't tested the coupling's effect on the formation energy against measurement, and it can differ much between functionals and between programs.", "The hull is built from a list of measured and predicted phases of these elements, in the same method. Most of those were relaxed by a learned potential and then loosely by DFT, which in a few left the potential's cell as it was.", "In our tests the cohesive energies of Th to Cm missed by up to 1 eV per atom.", "A label such as O1 counts that element's sites, in the structure's order.", "The formation energy is relative to bcc Rb, bcc K, α-Np and O₂ molecules.", "Our list of phases has no other structure of this formula, so none was compared.", "A partly filled 5f shell has several states in r²SCAN, and a calculation can end in one that is up to 0.1 eV per atom above the lowest, with another gap and another ranking of the magnetic orders.", "The moments on neptunium are the spins alone, without the orbital moment, which opposes the spin and is usually as large or larger. The real moments on neptunium, and their order, may be quite different, or they may vanish.", "Neptunium has no stable isotope, so this crystal is radioactive.", "With spin–orbit coupling a gap in r²SCAN is usually too narrow, so it needn't be nearer the real one than the gap without.", "r²SCAN can choose the wrong magnetic order, or give one to a crystal that really has none."], "caution": "Some of these results are doubtful; see the notes after them.", "structure": {"cell": {"a": 12.905, "b": 3.582, "c": 6.555, "beta": 103.42}, "sites": [["Rb", "4i", 0.2625, 0, 0.7577], ["K", "2a", 0, 0, 0], ["Np", "2d", 0, 0.5, 0.5], ["O", "4i", 0.0923, 0, 0.4118], ["O", "4i", 0.4039, 0, 0.2138]], "relaxed_in": "r²SCAN", "before_relaxation": {"source": "a calculated one from the Alexandria database", "space_group": "C2/m", "cell": {"a": 13.048, "b": 3.594, "c": 6.659, "beta": 103.01}, "sites": [["Rb", "4i", 0.2593, 0, 0.7542], ["K", "2a", 0, 0, 0], ["Np", "2d", 0, 0.5, 0.5], ["O", "4i", 0.0904, 0, 0.4113], ["O", "4i", 0.4042, 0, 0.2162]]}}, "values": {"formation_energy_eV_per_atom": -2.45, "energy_above_hull_meV_per_atom": 0, "cohesive_energy_eV_per_atom": 4.71, "band_gap_eV": 1.25, "gap_is_direct": true, "least_direct_gap_eV": 1.25, "density_g_per_cm3": 5.76, "volume_Å3_per_atom": 18.42, "magnetic_order": "ferromagnetic", "kind_of_order_is_decided_in_this_method": false, "net_moment_μB_per_formula_unit": 2.0, "formation_energy_with_spin_orbit_eV_per_atom": -2.467, "band_gap_with_spin_orbit_eV": 1.09, "dimensions_of_bonding": 3, "is_polar": false, "nearest_neighbours_Å": {"Np–O": 1.99, "K–O": 2.69, "Rb–O": 2.77}, "neighbours": {"Rb": "6 O at 2.77 to 3.12 Å", "K": "6 O (2 at 2.69 and 4 at 2.74 Å)", "Np": "6 O (2 at 1.99 and 4 at 2.30 Å, the nearest two 180° apart) [NpO₆ octahedron, uneven bonds, angles 78 to 102°]", "O1": "2 Np at 2.30 Å (102° apart), 1 K at 2.69 Å and 3 Rb (1 at 2.77 and 2 at 2.99 Å)", "O2": "1 Np at 1.99 Å, 2 K at 2.74 Å and 3 Rb (2 at 2.84 and 1 at 3.12 Å)"}, "shortest_distances_of_other_pairs_Å": {"Rb–Rb": 3.58, "K–K": 3.58, "Np–Np": 3.58, "Rb–K": 3.59, "K–Np": 3.73, "Rb–Np": 3.83}, "lowest_mixture_of_other_formulas": [{"formula": "Rb5NpO5", "space_group": "C2/m", "share_of_atoms": 0.393, "formation_energy_eV_per_atom": -2.091, "structure_is_from": "Alexandria"}, {"formula": "Rb2NpO4", "space_group": "I4/mmm", "share_of_atoms": 0.25, "formation_energy_eV_per_atom": -2.708, "structure_is_from": "the Materials Project"}, {"formula": "K2NpO3", "space_group": "C2/c", "share_of_atoms": 0.214, "formation_energy_eV_per_atom": -2.633, "structure_is_by_analogy": true}, {"formula": "K3NpO4", "space_group": "P2/c", "share_of_atoms": 0.143, "formation_energy_eV_per_atom": -2.47, "structure_is_from": "Alexandria"}], "energy_above_that_mixture_meV_per_atom": -34}, "notes_on_the_results": {"notes": ["Through its 6 O, Np shares edges with 2 Np. That count leaves out Rb and K.", "The magnetic order is undecided, since the lowest states are too close to rank with confidence.", "The band gap is direct, at the zone-boundary point k = (1, 0, −0.5). Both edges of the gap belong to the majority spin. The valence bands are as high at the zone-boundary point k = (1, 0, 0), to within 0.01 eV. r²SCAN puts the filled 5f levels of neptunium too high and the empty ones too low, so the real gap may be much wider than r²SCAN's, as it was by 1.5 to 2 eV in our tests of three dioxides. Here k is in the reciprocal axes of the conventional cell."]}, "run_times": {"relaxation_and_ground_state": ["The learned potential PET-OMat, first guess at the structure, which DFT may not use (8 atoms): 9 s on 4 vCPUs (Intel Xeon).", "r²SCAN single point, 10 runs: from 9 s (8 atoms, 36 k-points, light settings) to 50 s (8 atoms, 128 k-points, spin-polarised, light settings) on 4 vCPUs (Intel Xeon), summing to 5.7 min.", "r²SCAN single point, 15 runs (spin-polarised): from 10 s (16 atoms, 24 k-points, light settings) to 3.0 min (32 atoms, 32 k-points, light settings) on 16 vCPUs, summing to 12 min.", "r²SCAN relaxation (8 atoms, 80 k-points, spin-polarised, 7 steps): 68 s on 16 vCPUs (Intel Xeon).", "r²SCAN single point with band energies, 2 runs (8 atoms, 288 k-points, spin-polarised): 15 s (bands at 26 k-points) and 47 s (bands at 131 k-points) on 16 vCPUs.", "r²SCAN single point with band energies (8 atoms, 36 k-points, bands at 15 k-points, spin-polarised): 32 s on 4 vCPUs (Intel Xeon).", "r²SCAN+SOC single point with band energies (8 atoms, 36 k-points, bands at 15 k-points): 1.9 min on 4 vCPUs (Intel Xeon).", "r²SCAN+SOC single point with band energies (8 atoms, 36 k-points, with a search for the band edges over many further k-points): 88 s on 16 vCPUs (Intel Xeon).", "Together these used 4.7 vCPU-hours."]}}